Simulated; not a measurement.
{"formula": "K3BiP2S8", "space_group": "P2_12_12_1", "property": "Bader charges", "method": {"name": "r²SCAN+rVV10, with Bader's analysis of the density", "program": "our DFT code", "known_error": "In our tests on over 100 crystals, our DFT code's and VASP's mean charges of an element differed by 0.01 e in the median, and by about 0.3 e at most, in perchlorates, where our DFT code's match a calculation with all the electrons."}, "notes": ["Sites are numbered by element in the order of the structure's list, and are given only where an element's atoms differ by 0.05 e or more.", "A Bader charge is not an oxidation state: in a salt it's usually smaller, and in an alloy it also counts how the atoms share the space.", "Our own script averages the atoms' charges, and gives any maximum of the density on a bond between two like atoms of a non-metal or metalloid to those atoms.", "The values leave out spin–orbit coupling.", "The remaining notes are on the crystal's structure and ground state.", "Without spin–orbit coupling, the gap in r²SCAN+rVV10 of a compound of Pb, Bi or Po can be far wider than the real one, as it is in PbTe and Bi₂Te₃.", "With spin–orbit coupling a gap in r²SCAN+rVV10 is usually too narrow, so it needn't be nearer the real one than the gap without."], "caution": "The crystal's structure or ground state is in some doubt; see the notes after the results.", "values": {"mean_charges_e": {"K": 0.85, "Bi": 1.41, "P": 1.71, "S": -0.92}, "charges_of_unlike_sites_e": {"S1": -0.86, "S2": -1.06, "S3": -0.89, "S4": -0.82, "S5": -0.85, "S6": -1.02, "S7": -0.87, "S8": -1.02}, "mean_basin_volumes_Å3": {"K": 21.5, "Bi": 22.3, "P": 9.7, "S": 31.8}}, "structure": {"cell": {"a": 6.757, "b": 8.987, "c": 23.757}, "sites": [["K", "4a", 0.0006, 0.0796, 0.2866], ["K", "4a", 0.0074, 0.5334, 0.8104], ["K", "4a", 0.0059, 0.2485, 0.0754], ["Bi", "4a", 0.0563, 0.3565, 0.5517], ["P", "4a", 0.0074, 0.1235, 0.845], ["P", "4a", 0.0284, 0.8463, 0.0934], ["S", "4a", 0.0091, 0.6523, 0.567], ["S", "4a", 0.0204, 0.9027, 0.1742], ["S", "4a", 0.0285, 0.894, 0.834], ["S", "4a", 0.0579, 0.6174, 0.0802], ["S", "4a", 0.2281, 0.4158, 0.445], ["S", "4a", 0.2373, 0.7051, 0.6911], ["S", "4a", 0.2382, 0.0615, 0.5512], ["S", "4a", 0.252, 0.2207, 0.815]], "relaxed_in": "r²SCAN+rVV10", "starting_structure": "a calculated one from the Materials Project"}, "ground_state": {"method": "r²SCAN+rVV10", "program": "our DFT code", "energy_above_hull_meV_per_atom": 0, "magnetic_order": "none"}, "notes_on_the_results": {"notes": ["The remaining notes are on the crystal's structure and ground state.", "The ground state's band edges weren't searched for again with spin–orbit coupling, so its gap with that may be too wide."]}, "run_times": {"this_property": ["Our DFT code, r²SCAN+rVV10 single point with Bader charges (56 atoms, 40 k-points): 94 s on 16 vCPUs (AMD EPYC)."]}}